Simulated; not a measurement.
{"formula": "SrCaSi", "space_group": "Pnma", "property": "Seebeck coefficient against doping and temperature", "of": {"carriers": "holes"}, "method": {"name": "Boltzmann equation at a constant relaxation time, on HSE06's bands with spin–orbit coupling, as our own script fitted them to its levels and r²SCAN's", "program": "The DFT code and BoltzTraP2 26.3.1", "known_error": "In our tests on 16 doped crystals with gaps under 1 eV in r²SCAN, it missed 66 measured coefficients by 20 μV/K in the median, and nine in ten by under 70."}, "notes": ["BoltzTraP2 interpolated the bands from 278 k-points that symmetry leaves distinct, and misses further points near the edges by about 2 meV.", "Each mass is that of one parabolic band with as many holes and the same conductivity or Seebeck coefficient. Those are of the holes alone, and count the undoped crystal's own among them.", "The values without an axis are for grains of all orientations side by side.", "While one sign of carrier conducts, the coefficient depends on how the relaxation time changes with energy, and not on its length. The second set of values has scattering in proportion to the density of states, which in doped crystals missed measurements by more, nearly always falling short, and sometimes had the wrong sign.", "The highest power factor is sought among the dopings of 10¹⁷ to 10²¹ per cm³ that give the coefficient the carriers' own sign, and leave the Fermi level within 0.5 eV of the gap.", "Doping only moves the Fermi level in the static crystal's bands, which is crude at 10²¹ per cm³. Phonon drag and polarons are left out, and whether the crystal can be so doped or so heated isn't calculated."], "caution": "Some of these results are doubtful; see the notes after them.", "values": {"net_doping_per_cm3": [1e+18, 1e+19, 1e+20, 1e+21], "seebeck_coefficient_microvolt_per_K": {"300 K": [493, 298, 129, 48], "600 K": [611, 414, 228, 96], "900 K": [235, 485, 301, 140]}, "seebeck_coefficient_with_scattering_by_density_of_states_microvolt_per_K": {"300 K": [420, 227, 60, -9], "600 K": [523, 329, 141, 4], "900 K": [-322, 350, 206, 40]}, "seebeck_coefficient_by_axis_microvolt_per_K": {"a": {"300 K": [485, 290, 115, 33], "600 K": [589, 392, 203, 65], "900 K": [501, 459, 268, 101]}, "b": {"300 K": [515, 321, 162, 61], "600 K": [653, 457, 270, 125], "900 K": [56, 520, 344, 174]}, "c": {"300 K": [524, 329, 155, 74], "600 K": [653, 458, 271, 131], "900 K": [-102, 518, 350, 184]}}, "conductivity_over_relaxation_time_1e18_per_ohm_m_s": {"300 K": [0.064, 0.62, 4.9, 22], "600 K": [0.037, 0.37, 3.3, 19], "900 K": [0.041, 0.24, 2.2, 16]}, "conductivity_over_relaxation_time_by_axis_1e18_per_ohm_m_s": {"a": {"300 K": [0.14, 1.4, 10, 34], "600 K": [0.074, 0.73, 6.3, 29], "900 K": [0.054, 0.41, 3.8, 22]}, "b": {"300 K": [0.043, 0.42, 3.7, 28], "600 K": [0.033, 0.33, 3.1, 25], "900 K": [0.057, 0.26, 2.5, 21]}, "c": {"300 K": [0.0072, 0.071, 0.66, 4.8], "600 K": [0.0056, 0.056, 0.54, 4.3], "900 K": [0.012, 0.045, 0.43, 3.7]}}, "undoped_seebeck_coefficient_microvolt_per_K": {"600 K": -310, "900 K": -286}, "undoped_seebeck_coefficient_with_scattering_by_density_of_states_microvolt_per_K": {"600 K": -675, "900 K": -469}, "undoped_seebeck_coefficient_by_axis_microvolt_per_K": {"a": {"600 K": 372, "900 K": 119}, "b": {"600 K": -565, "900 K": -400}, "c": {"600 K": -644, "900 K": -486}}, "undoped_conductivity_over_relaxation_time_1e18_per_ohm_m_s": {"600 K": 0.0015, "900 K": 0.045}, "undoped_conductivity_over_relaxation_time_by_axis_1e18_per_ohm_m_s": {"a": {"600 K": 0.0013, "900 K": 0.033}, "b": {"600 K": 0.0027, "900 K": 0.082}, "c": {"600 K": 0.00062, "900 K": 0.021}}, "undoped_carriers_of_each_sign_per_cm3": {"600 K": 1.2e+16, "900 K": 4.5e+17}, "fermi_level_below_the_valence_band_top_eV": {"300 K": [-0.09, -0.03, 0.05, 0.19], "600 K": [-0.25, -0.13, 0.0, 0.17], "900 K": [-0.44, -0.27, -0.09, 0.12]}, "conductivity_mass_in_electron_masses": {"300 K": [0.44, 0.45, 0.57, 1.3], "600 K": [0.75, 0.76, 0.85, 1.5], "900 K": [1.2, 1.2, 1.3, 1.8]}, "seebeck_mass_in_electron_masses": {"300 K": [1.0, 1.0, 1.1, 1.6], "600 K": [1.2, 1.3, 1.3, 1.7], "900 K": [1.6, 1.6, 1.6, 1.9]}, "highest_power_factor_over_relaxation_time_1e10_W_per_m_K2_s": {"300 K": 8.4, "600 K": 20, "900 K": 31}, "doping_at_that_power_factor_per_cm3": {"300 K": 6e+19, "600 K": 3e+20, "900 K": 7e+20}, "seebeck_coefficient_at_that_power_factor_microvolt_per_K": {"300 K": 158, "600 K": 151, "900 K": 160}, "gap_of_these_bands_eV": 0.86}, "structure": {"cell": {"a": 8.098, "b": 4.933, "c": 9.097}, "sites": [["Sr", "4c", 0.0222, 0.25, 0.1794], ["Ca", "4c", 0.1475, 0.25, 0.5744], ["Si", "4c", 0.2681, 0.25, 0.895]], "relaxed_in": "r²SCAN", "starting_structure": "a measured one from the Crystallography Open Database"}, "ground_state": {"method": "r²SCAN", "program": "dft", "energy_above_hull_meV_per_atom": 0, "magnetic_order": "none"}, "notes_on_the_results": {"notes": ["The bands are r²SCAN's, corrected by a fit to HSE06's own levels at 76 k-points. Near the edges the fit misses a point that is left out of it by about 20 meV, on average.", "The bands have a gap of 0.86 eV, against a gap of 0.69 eV in r²SCAN with spin–orbit coupling. HSE06 was made self-consistent on a thin k-mesh, which can widen a narrow gap by about 0.05 eV.", "Within 0.3 eV of their top, the valence bands have maxima at a point near k = (0, 0.06, 0) (2 valleys), at a point near k = (0, 0.1, 0.5) (2 valleys, 0.14 eV lower) and at the zone-boundary point k = (0, 0, 0.5) (one valley, 0.24 eV lower). Here k is in the reciprocal axes of the conventional cell. Near the valence band's top the fit misses one of HSE06's own levels by 51 meV, so a valley there may be only the fit's, and the holes' masses and coefficients may be well off. Valleys with a barrier of under 15 meV between them count as one.", "The undoped crystal's own electrons and holes change the coefficient by 10 μV/K or more up to 10¹⁸ per cm³ at 900 K, and the second set's often at heavier doping and lower temperature too. Those values hang on the gap, and on giving electrons and holes the same relaxation time.", "The undoped values hang on the gap, and the coefficient above all on the assumption that electrons and holes have the same relaxation time. At 600 K they hold only for a perfect crystal, since a real one's defects can outnumber so few carriers. At 300 K the gap is too wide for the sums to give them.", "The remaining notes are on the crystal's structure and ground state.", "At its size, the gap in r²SCAN is typically 20 to 40% too narrow, by our tests, and can be under half the real one."]}, "run_times": {"this_property": ["r²SCAN+SOC single point with band energies, 8 runs (12 atoms, 54 k-points): from 10 s (bands at 4 k-points) to 51 s (bands at 111 k-points) on 16 vCPUs (AMD EPYC), summing to 3.4 min.", "Gaussian-process model of a hybrid's correction to the bands, 5 runs: 2 to 4 s each on 4 vCPUs (Intel Xeon), summing to 13 s.", "HSE06+SOC single point with band energies, 4 runs (12 atoms, 12 k-points, light settings): from 2.4 min (bands at 16 k-points) to 3.6 min (bands at 20 k-points) on 16 vCPUs (AMD EPYC), summing to 12 min.", "BoltzTraP2, band interpolation and Boltzmann transport (12 atoms, 17 bands, 278 irreducible k-points): 8 s on 4 vCPUs (Intel Xeon).", "BoltzTraP2, band interpolation and search for valleys (12 atoms, 17 bands, 278 irreducible k-points): 6 s on 4 vCPUs (Intel Xeon).", "Together these used 4.1 vCPU-hours."]}}